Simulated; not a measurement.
{"material": "amorphous Y₀.₉B₀.₁O₁.₅ on 4H-SiC", "family": "amorphous insulators on GaN and silicon carbide", "design": {"channel": "4H-SiC", "host": "Y", "guest": "B", "share": 0.1, "nitrogen": 0}, "what": "one periodic stack of amorphous Y₀.₉B₀.₁O₁.₅ and 4H-SiC(0001), with two interfaces", "formula": "Y34B4C120H24O69Si120", "method": "Quenched from the melt with the learned potential PET-MAD, and partly relaxed in r²SCAN with the channel's inner planes held. The barriers use this stack's line-up, HSE06 edges for the channel, and dielectric-dependent PBE0 edges for the vibrating glass. The channel is two mirrored halves, whose backs are capped with hydrogen and face each other across a gap.", "check_against_measurements": {"summary": "Barriers for holes were compared with 18 photoemission values from three groups, mostly of simple oxides on GaN. A change of insulator within one group's values was 0.63 eV off, against 1.03 eV for predicting no change, but among the metal oxides alone it was hardly better than predicting no change. Barriers for electrons failed the same check (1.6 eV off, no better than no change), and oxynitrides, the interface's own dipole and the other properties are unchecked.", "properties": {"barrier for holes": {"bar": "missed, with an error in a change of 0.63 eV, where 0.5 was allowed and predicting no change gives 1.03", "least_change_taken_as_resolved": "0.65 eV"}}, "failed": {"barrier for electrons": "an error in a change of 1.63 eV, against a bar of 0.50 and 1.60 for predicting no change"}}, "known_limit": "Against 12 measured cases on GaN and SiC, ten of this method's conduction edges were within about 0.8 eV, as often high as low. MgO's was about 3 eV too low, and that of an oxide of Al and Ti 1.5 eV too high. So a change in the barrier for electrons between insulators was no better than predicting none.", "caveats": ["By our own rule, a cell is partly crystallised if its cations' strongest Bragg peak is over half a perfect crystal's. Glassy ones have 0.15 to 0.4 of it, and some lie between.", "The hybrid's gaps of these glasses can miss those of real films by about 2 eV either way. Silica's is 9.9 eV against a measured 8.9 (Afanas'ev and Stesmans, 2000), and MgO's barriers on GaN are 2.3 eV for holes and 0.1 for electrons, against a measured 1.2 and 2.8 (Supardan and colleagues, 2019)."], "quench_ps": 13.8, "partly_crystallised": false, "strongest_bragg_peak_of_the_cations": 0.274, "barriers_ev": {"electrons": 0.396, "holes": 2.415}, "r2scan_gap_at_one_k_point_ev": 0.746, "largest_force_left_ev_angstrom": 0.07, "structure_from_learned_potential": {"lattice_angstrom": [[9.228, 5.328, 0.0], [-9.228, 5.328, 0.0], [0.0, 0.0, 45.404]], "sites_fractional": [["Si", 0.0007, 0.5011, 0.604], ["Si", 0.1687, 0.834, 0.6058], ["Si", 0.0075, 0.0071, 0.6023], ["Si", 0.1742, 0.3395, 0.6044], ["Si", 0.3358, 0.6702, 0.6056], ["Si", 0.3392, 0.1707, 0.6047], ["Si", 0.5082, 0.5069, 0.6051], ["Si", 0.6746, 0.8367, 0.6031], ["Si", 0.5033, 0.001, 0.6047], ["Si", 0.6719, 0.332, 0.6058], ["Si", 0.8368, 0.6679, 0.6024], ["Si", 0.8403, 0.1693, 0.6022], ["C", 0.1693, 0.6688, 0.5908], ["C", 0.3361, 0.0014, 0.5911], ["C", 0.1746, 0.1731, 0.5897], ["C", 0.34, 0.5056, 0.5909], ["C", 0.5038, 0.835, 0.5909], ["C", 0.5065, 0.3374, 0.5915], ["C", 0.6709, 0.6691, 0.5893], ["C", 0.8387, 0.0026, 0.5887], ["C", 0.6697, 0.167, 0.5903], ["C", 0.834, 0.499, 0.5899], ["C", 0.0047, 0.8364, 0.5901], ["C", 0.0063, 0.3373, 0.5897], ["Si", 0.1673, 0.6672, 0.5488], ["Si", 0.3335, 0.0, 0.5489], ["Si", 0.1683, 0.1681, 0.5482], ["Si", 0.3345, 0.5011, 0.5488], ["Si", 0.5002, 0.8335, 0.5487], ["Si", 0.5013, 0.3342, 0.549], ["Si", 0.6668, 0.6666, 0.548], ["Si", 0.8339, 0.0002, 0.5477], ["Si", 0.6666, 0.1668, 0.5485], ["Si", 0.8329, 0.4992, 0.5483], ["Si", 0.0012, 0.8338, 0.5483], ["Si", 0.0015, 0.3343, 0.5482], ["C", 0.1667, 0.5, 0.5344], ["C", 0.3333, 0.8333, 0.5344], ["C", 0.1667, 1.0, 0.5344], ["C", 0.3333, 0.3333, 0.5344], ["C", 0.5, 0.6667, 0.5344], ["C", 0.5, 0.1667, 0.5344], ["C", 0.6667, 0.5, 0.5344], ["C", 0.8333, 0.8333, 0.5344], ["C", 0.6667, 1.0, 0.5344], ["C", 0.8333, 0.3333, 0.5344], ["C", 0.0, 0.6667, 0.5344], ["C", 0.0, 0.1667, 0.5344], ["Si", 0.1667, 0.5, 0.4927], ["Si", 0.3333, 0.8333, 0.4927], ["Si", 0.1667, 1.0, 0.4927], ["Si", 0.3333, 0.3333, 0.4927], ["Si", 0.5, 0.6667, 0.4927], ["Si", 0.5, 0.1667, 0.4927], ["Si", 0.6667, 0.5, 0.4927], ["Si", 0.8333, 0.8333, 0.4927], ["Si", 0.6667, 1.0, 0.4927], ["Si", 0.8333, 0.3333, 0.4927], ["Si", 0.0, 0.6667, 0.4927], ["Si", 0.0, 0.1667, 0.4927], ["C", 0.1667, 0.6667, 0.4788], ["C", 0.3333, 0.0, 0.4788], ["C", 0.1667, 0.1667, 0.4788], ["C", 0.3333, 0.5, 0.4788], ["C", 0.5, 0.8333, 0.4788], ["C", 0.5, 0.3333, 0.4788], ["C", 0.6667, 0.6667, 0.4788], ["C", 0.8333, 0.0, 0.4788], ["C", 0.6667, 0.1667, 0.4788], ["C", 0.8333, 0.5, 0.4788], ["C", 0.0, 0.8333, 0.4788], ["C", 0.0, 0.3333, 0.4788], ["Si", 0.1667, 0.6667, 0.4372], ["Si", 0.3333, 0.0, 0.4372], ["Si", 0.1667, 0.1667, 0.4372], ["Si", 0.3333, 0.5, 0.4372], ["Si", 0.5, 0.8333, 0.4372], ["Si", 0.5, 0.3333, 0.4372], ["Si", 0.6667, 0.6667, 0.4372], ["Si", 0.8333, 0.0, 0.4372], ["Si", 0.6667, 0.1667, 0.4372], ["Si", 0.8333, 0.5, 0.4372], ["Si", 0.0, 0.8333, 0.4372], ["Si", 0.0, 0.3333, 0.4372], ["C", 1.0, 0.5, 0.4235], ["C", 0.1667, 0.8333, 0.4235], ["C", 0.0, 0.0, 0.4235], ["C", 0.1667, 0.3333, 0.4235], ["C", 0.3333, 0.6667, 0.4235], ["C", 0.3333, 0.1667, 0.4235], ["C", 0.5, 0.5, 0.4235], ["C", 0.6667, 0.8333, 0.4235], ["C", 0.5, 1.0, 0.4235], ["C", 0.6667, 0.3333, 0.4235], ["C", 0.8333, 0.6667, 0.4235], ["C", 0.8333, 0.1667, 0.4235], ["Si", 1.0, 0.5, 0.3817], ["Si", 0.1667, 0.8333, 0.3817], ["Si", 0.0, 0.0, 0.3817], ["Si", 0.1667, 0.3333, 0.3817], ["Si", 0.3333, 0.6667, 0.3817], ["Si", 0.3333, 0.1667, 0.3817], ["Si", 0.5, 0.5, 0.3817], ["Si", 0.6667, 0.8333, 0.3817], ["Si", 0.5, 1.0, 0.3817], ["Si", 0.6667, 0.3333, 0.3817], ["Si", 0.8333, 0.6667, 0.3817], ["Si", 0.8333, 0.1667, 0.3817], ["C", 0.1667, 0.6667, 0.3679], ["C", 0.3333, 0.0, 0.3679], ["C", 0.1667, 0.1667, 0.3679], ["C", 0.3333, 0.5, 0.3679], ["C", 0.5, 0.8333, 0.3679], ["C", 0.5, 0.3333, 0.3679], ["C", 0.6667, 0.6667, 0.3679], ["C", 0.8333, 0.0, 0.3679], ["C", 0.6667, 0.1667, 0.3679], ["C", 0.8333, 0.5, 0.3679], ["C", 0.0, 0.8333, 0.3679], ["C", 0.0, 0.3333, 0.3679], ["H", 0.1667, 0.6667, 0.3443], ["H", 0.3333, 0.0, 0.3443], ["H", 0.1667, 0.1667, 0.3443], ["H", 0.3333, 0.5, 0.3443], ["H", 0.5, 0.8333, 0.3443], ["H", 0.5, 0.3333, 0.3443], ["H", 0.6667, 0.6667, 0.3443], ["H", 0.8333, 0.0, 0.3443], ["H", 0.6667, 0.1667, 0.3443], ["H", 0.8333, 0.5, 0.3443], ["H", 0.0, 0.8333, 0.3443], ["H", 0.0, 0.3333, 0.3443], ["Si", 0.0028, 0.5053, 0.9989], ["Si", 0.1709, 0.8378, 0.9995], ["Si", 0.0022, 0.0, 0.0045], ["Si", 0.1586, 0.328, 0.0005], ["Si", 0.3353, 0.6656, 0.9976], ["Si", 0.3322, 0.1717, 0.0006], ["Si", 0.5034, 0.5027, 0.0016], ["Si", 0.6673, 0.8344, 0.9994], ["Si", 0.4985, 0.0023, 0.9985], ["Si", 0.6638, 0.334, 0.9989], ["Si", 0.8365, 0.6696, 0.9999], ["Si", 0.8331, 0.1699, 0.9993], ["C", 0.1705, 0.6693, 0.013], ["C", 0.335, 0.0045, 0.0139], ["C", 0.1655, 0.1674, 0.0155], ["C", 0.3309, 0.4977, 0.0133], ["C", 0.5002, 0.8343, 0.0127], ["C", 0.501, 0.3353, 0.0147], ["C", 0.6698, 0.671, 0.0144], ["C", 0.8334, 0.0021, 0.0136], ["C", 0.666, 0.1677, 0.0132], ["C", 0.833, 0.5007, 0.0133], ["C", 0.0022, 0.8335, 0.0148], ["C", 0.9972, 0.3355, 0.014], ["Si", 0.1678, 0.667, 0.0547], ["Si", 0.334, 0.0007, 0.0551], ["Si", 0.1667, 0.1668, 0.0564], ["Si", 0.3325, 0.4999, 0.055], ["Si", 0.4996, 0.8332, 0.0546], ["Si", 0.5006, 0.3335, 0.0556], ["Si", 0.6673, 0.6676, 0.0555], ["Si", 0.8331, 0.0004, 0.0556], ["Si", 0.6665, 0.1671, 0.0548], ["Si", 0.833, 0.4997, 0.0549], ["Si", 0.0006, 0.8331, 0.056], ["Si", 0.9992, 0.3341, 0.0552], ["C", 0.1667, 0.5, 0.0692], ["C", 0.3333, 0.8333, 0.0692], ["C", 0.1667, 1.0, 0.0692], ["C", 0.3333, 0.3333, 0.0692], ["C", 0.5, 0.6667, 0.0692], ["C", 0.5, 0.1667, 0.0692], ["C", 0.6667, 0.5, 0.0692], ["C", 0.8333, 0.8333, 0.0692], ["C", 0.6667, 1.0, 0.0692], ["C", 0.8333, 0.3333, 0.0692], ["C", 0.0, 0.6667, 0.0692], ["C", 0.0, 0.1667, 0.0692], ["Si", 0.1667, 0.5, 0.1109], ["Si", 0.3333, 0.8333, 0.1109], ["Si", 0.1667, 1.0, 0.1109], ["Si", 0.3333, 0.3333, 0.1109], ["Si", 0.5, 0.6667, 0.1109], ["Si", 0.5, 0.1667, 0.1109], ["Si", 0.6667, 0.5, 0.1109], ["Si", 0.8333, 0.8333, 0.1109], ["Si", 0.6667, 1.0, 0.1109], ["Si", 0.8333, 0.3333, 0.1109], ["Si", 0.0, 0.6667, 0.1109], ["Si", 0.0, 0.1667, 0.1109], ["C", 0.1667, 0.6667, 0.1248], ["C", 0.3333, 0.0, 0.1248], ["C", 0.1667, 0.1667, 0.1248], ["C", 0.3333, 0.5, 0.1248], ["C", 0.5, 0.8333, 0.1248], ["C", 0.5, 0.3333, 0.1248], ["C", 0.6667, 0.6667, 0.1248], ["C", 0.8333, 0.0, 0.1248], ["C", 0.6667, 0.1667, 0.1248], ["C", 0.8333, 0.5, 0.1248], ["C", 0.0, 0.8333, 0.1248], ["C", 0.0, 0.3333, 0.1248], ["Si", 0.1667, 0.6667, 0.1664], ["Si", 0.3333, 0.0, 0.1664], ["Si", 0.1667, 0.1667, 0.1664], ["Si", 0.3333, 0.5, 0.1664], ["Si", 0.5, 0.8333, 0.1664], ["Si", 0.5, 0.3333, 0.1664], ["Si", 0.6667, 0.6667, 0.1664], ["Si", 0.8333, 0.0, 0.1664], ["Si", 0.6667, 0.1667, 0.1664], ["Si", 0.8333, 0.5, 0.1664], ["Si", 0.0, 0.8333, 0.1664], ["Si", 0.0, 0.3333, 0.1664], ["C", 1.0, 0.5, 0.1801], ["C", 0.1667, 0.8333, 0.1801], ["C", 0.0, 0.0, 0.1801], ["C", 0.1667, 0.3333, 0.1801], ["C", 0.3333, 0.6667, 0.1801], ["C", 0.3333, 0.1667, 0.1801], ["C", 0.5, 0.5, 0.1801], ["C", 0.6667, 0.8333, 0.1801], ["C", 0.5, 1.0, 0.1801], ["C", 0.6667, 0.3333, 0.1801], ["C", 0.8333, 0.6667, 0.1801], ["C", 0.8333, 0.1667, 0.1801], ["Si", 1.0, 0.5, 0.2218], ["Si", 0.1667, 0.8333, 0.2218], ["Si", 0.0, 0.0, 0.2218], ["Si", 0.1667, 0.3333, 0.2218], ["Si", 0.3333, 0.6667, 0.2218], ["Si", 0.3333, 0.1667, 0.2218], ["Si", 0.5, 0.5, 0.2218], ["Si", 0.6667, 0.8333, 0.2218], ["Si", 0.5, 1.0, 0.2218], ["Si", 0.6667, 0.3333, 0.2218], ["Si", 0.8333, 0.6667, 0.2218], ["Si", 0.8333, 0.1667, 0.2218], ["C", 0.1667, 0.6667, 0.2357], ["C", 0.3333, 0.0, 0.2357], ["C", 0.1667, 0.1667, 0.2357], ["C", 0.3333, 0.5, 0.2357], ["C", 0.5, 0.8333, 0.2357], ["C", 0.5, 0.3333, 0.2357], ["C", 0.6667, 0.6667, 0.2357], ["C", 0.8333, 0.0, 0.2357], ["C", 0.6667, 0.1667, 0.2357], ["C", 0.8333, 0.5, 0.2357], ["C", 0.0, 0.8333, 0.2357], ["C", 0.0, 0.3333, 0.2357], ["H", 0.1667, 0.6667, 0.2593], ["H", 0.3333, 0.0, 0.2593], ["H", 0.1667, 0.1667, 0.2593], ["H", 0.3333, 0.5, 0.2593], ["H", 0.5, 0.8333, 0.2593], ["H", 0.5, 0.3333, 0.2593], ["H", 0.6667, 0.6667, 0.2593], ["H", 0.8333, 0.0, 0.2593], ["H", 0.6667, 0.1667, 0.2593], ["H", 0.8333, 0.5, 0.2593], ["H", 0.0, 0.8333, 0.2593], ["H", 0.0, 0.3333, 0.2593], ["O", 0.7964, 0.3539, 0.7525], ["Y", 0.7495, 0.8214, 0.7329], ["Y", 0.8369, 0.3505, 0.9362], ["O", 0.6562, 0.3294, 0.9627], ["Y", 0.3999, 0.4953, 0.8697], ["O", 0.8488, 0.1696, 0.6379], ["O", 0.4892, 0.0146, 0.9012], ["O", 0.4425, 0.1324, 0.7631], ["O", 0.8291, 0.823, 0.7882], ["Y", 0.0415, 0.7611, 0.9259], ["O", 0.9335, 0.5461, 0.8445], ["O", 0.0032, 0.5091, 0.9631], ["O", 0.518, 0.5178, 0.6418], ["O", 0.8693, 0.8192, 0.913], ["Y", 0.2854, 0.9222, 0.8712], ["Y", 0.5083, 0.8495, 0.9301], ["O", 0.7713, 0.6287, 0.851], ["Y", 0.7438, 0.5084, 0.6733], ["O", 0.2112, 0.992, 0.9084], ["O", 0.3282, 0.524, 0.6934], ["O", 0.1823, 0.3447, 0.6408], ["Y", 0.1205, 0.1019, 0.7406], ["O", 0.6052, 0.5804, 0.7511], ["Y", 0.1997, 0.3476, 0.8011], ["Y", 0.979, 0.3239, 0.7416], ["O", 0.9912, 0.4995, 0.6396], ["O", 0.6791, 0.8468, 0.9631], ["O", 0.2858, 0.7929, 0.7793], ["O", 0.5946, 0.9708, 0.7854], ["B", 0.9152, 0.665, 0.8477], ["O", 0.7248, 0.2469, 0.8321], ["Y", 0.6834, 0.0834, 0.8682], ["O", 0.2076, 0.8494, 0.7123], ["O", 0.8214, 0.5234, 0.9097], ["O", 0.5502, 0.3664, 0.6994], ["Y", 0.6746, 0.5879, 0.9304], ["B", 0.1532, 0.672, 0.7713], ["O", 0.9048, 0.0767, 0.7462], ["O", 0.4784, 0.2277, 0.855], ["O", 0.2165, 0.436, 0.8985], ["O", 0.9741, 0.2953, 0.7944], ["Y", 0.3821, 0.5593, 0.7414], ["Y", 0.3204, 0.4415, 0.9391], ["O", 0.2785, 0.0563, 0.8289], ["Y", 0.6889, 0.1311, 0.6707], ["O", 0.31, 0.2982, 0.8385], ["Y", 0.3231, 0.0024, 0.6712], ["Y", 0.8788, 0.9986, 0.9389], ["O", 0.7274, 0.9748, 0.9061], ["O", 0.2409, 0.5382, 0.8395], ["O", 0.9776, 0.6529, 0.6956], ["Y", 0.7102, 0.3983, 0.8673], ["Y", 0.5228, 0.7181, 0.6727], ["O", 0.3337, 0.6732, 0.6421], ["Y", 0.4178, 0.7475, 0.8154], ["B", 0.3508, 0.196, 0.8409], ["O", 0.1388, 0.3063, 0.9653], ["Y", 0.5177, 0.1189, 0.8083], ["O", 0.1687, 0.7091, 0.8933], ["Y", 0.8624, 0.4243, 0.7986], ["Y", 0.0132, 0.186, 0.6699], ["O", 0.5099, 0.0545, 0.7009], ["Y", 0.7424, 0.8131, 0.8723], ["Y", 0.5952, 0.3545, 0.7466], ["O", 0.4792, 0.3807, 0.9088], ["O", 0.8353, 0.6683, 0.6384], ["O", 0.4926, 0.0028, 0.9627], ["O", 0.0244, 0.8046, 0.8472], ["O", 0.5031, 0.0024, 0.6415], ["O", 0.1688, 0.8454, 0.9646], ["O", 0.8415, 0.302, 0.8886], ["O", 0.8341, 0.1662, 0.9632], ["O", 0.848, 0.682, 0.9646], ["Y", 0.064, 0.8876, 0.8021], ["O", 0.17, 0.8346, 0.6422], ["O", 0.3447, 0.175, 0.641], ["Y", 0.8812, 0.8495, 0.6671], ["O", 0.8001, 0.9965, 0.8439], ["O", 0.5384, 0.6687, 0.9049], ["O", 0.3492, 0.6587, 0.9617], ["O", 0.1527, 0.5652, 0.7542], ["Y", 0.8382, 0.044, 0.7958], ["Y", 0.4152, 0.1443, 0.9289], ["O", 0.5162, 0.5126, 0.9663], ["O", 0.1835, 0.1533, 0.6942], ["O", 0.9769, 0.3461, 0.694], ["O", 0.6443, 0.4092, 0.7975], ["O", 0.5559, 0.6825, 0.8409], ["O", 0.0139, 0.022, 0.6381], ["O", 0.404, 0.5602, 0.7901], ["O", 0.5243, 0.7882, 0.7252], ["O", 0.0307, 0.6639, 0.7841], ["O", 0.0919, 0.0955, 0.7912], ["B", 0.0565, 0.7826, 0.7103], ["O", 0.6982, 0.6852, 0.692], ["Y", 0.0832, 0.499, 0.8739], ["Y", 0.3661, 0.3496, 0.6728], ["Y", 0.6349, 0.6082, 0.7997], ["O", 0.9869, 0.8566, 0.7212], ["O", 0.8049, 0.9933, 0.6889], ["O", 0.4656, 0.9384, 0.8421], ["O", 0.3239, 0.1899, 0.9658], ["Y", 0.4476, 0.9406, 0.7426], ["Y", 0.135, 0.5683, 0.6741], ["O", 0.6866, 0.8359, 0.639], ["O", 0.2052, 0.3306, 0.7512], ["O", 0.6786, 0.3224, 0.6425]]}, "structure_after_r2scan": {"lattice_angstrom": [[9.228, 5.328, 0.0], [-9.228, 5.328, 0.0], [0.0, 0.0, 45.404]], "sites_fractional": [["Si", 0.9972, 0.4981, 0.6031], ["Si", 0.1644, 0.8306, 0.6051], ["Si", 0.0023, 0.0033, 0.6021], ["Si", 0.1692, 0.3351, 0.6034], ["Si", 0.3303, 0.6667, 0.605], ["Si", 0.3342, 0.167, 0.6038], ["Si", 0.503, 0.5029, 0.6046], ["Si", 0.6685, 0.8329, 0.603], ["Si", 0.4992, 0.9988, 0.6043], ["Si", 0.6679, 0.3298, 0.6049], ["Si", 0.8328, 0.6658, 0.6023], ["Si", 0.8347, 0.1662, 0.6017], ["C", 0.1655, 0.6661, 0.5902], ["C", 0.3324, 0.9987, 0.5907], ["C", 0.1696, 0.1689, 0.5894], ["C", 0.3356, 0.5025, 0.5907], ["C", 0.4992, 0.8324, 0.5907], ["C", 0.5021, 0.3343, 0.5911], ["C", 0.6667, 0.6662, 0.5892], ["C", 0.8337, 0.9993, 0.5887], ["C", 0.6657, 0.1647, 0.5898], ["C", 0.8311, 0.4978, 0.5897], ["C", 0.0008, 0.8338, 0.59], ["C", 0.002, 0.3339, 0.5893], ["Si", 0.1666, 0.6667, 0.5485], ["Si", 0.3329, 0.9995, 0.5487], ["Si", 0.1674, 0.1672, 0.5481], ["Si", 0.3339, 0.5007, 0.5487], ["Si", 0.4995, 0.833, 0.5487], ["Si", 0.5006, 0.3338, 0.5488], ["Si", 0.6662, 0.6662, 0.548], ["Si", 0.8331, 0.9995, 0.5477], ["Si", 0.666, 0.1663, 0.5483], ["Si", 0.8324, 0.4991, 0.5482], ["Si", 0.0004, 0.8333, 0.5483], ["Si", 0.0007, 0.3336, 0.548], ["C", 0.1667, 0.5, 0.5344], ["C", 0.3333, 0.8333, 0.5344], ["C", 0.1667, 1.0, 0.5344], ["C", 0.3333, 0.3333, 0.5344], ["C", 0.5, 0.6667, 0.5344], ["C", 0.5, 0.1667, 0.5344], ["C", 0.6667, 0.5, 0.5344], ["C", 0.8333, 0.8333, 0.5344], ["C", 0.6667, 1.0, 0.5344], ["C", 0.8333, 0.3333, 0.5344], ["C", 0.0, 0.6667, 0.5344], ["C", 0.0, 0.1667, 0.5344], ["Si", 0.1667, 0.5, 0.4927], ["Si", 0.3333, 0.8333, 0.4927], ["Si", 0.1667, 1.0, 0.4927], ["Si", 0.3333, 0.3333, 0.4927], ["Si", 0.5, 0.6667, 0.4927], ["Si", 0.5, 0.1667, 0.4927], ["Si", 0.6667, 0.5, 0.4927], ["Si", 0.8333, 0.8333, 0.4927], ["Si", 0.6667, 1.0, 0.4927], ["Si", 0.8333, 0.3333, 0.4927], ["Si", 0.0, 0.6667, 0.4927], ["Si", 0.0, 0.1667, 0.4927], ["C", 0.1667, 0.6667, 0.4788], ["C", 0.3333, 0.0, 0.4788], ["C", 0.1667, 0.1667, 0.4788], ["C", 0.3333, 0.5, 0.4788], ["C", 0.5, 0.8333, 0.4788], ["C", 0.5, 0.3333, 0.4788], ["C", 0.6667, 0.6667, 0.4788], ["C", 0.8333, 0.0, 0.4788], ["C", 0.6667, 0.1667, 0.4788], ["C", 0.8333, 0.5, 0.4788], ["C", 0.0, 0.8333, 0.4788], ["C", 0.0, 0.3333, 0.4788], ["Si", 0.1667, 0.6667, 0.4372], ["Si", 0.3333, 0.0, 0.4372], ["Si", 0.1667, 0.1667, 0.4372], ["Si", 0.3333, 0.5, 0.4372], ["Si", 0.5, 0.8333, 0.4372], ["Si", 0.5, 0.3333, 0.4372], ["Si", 0.6667, 0.6667, 0.4372], ["Si", 0.8333, 0.0, 0.4372], ["Si", 0.6667, 0.1667, 0.4372], ["Si", 0.8333, 0.5, 0.4372], ["Si", 0.0, 0.8333, 0.4372], ["Si", 0.0, 0.3333, 0.4372], ["C", 1.0, 0.5, 0.4235], ["C", 0.1667, 0.8333, 0.4235], ["C", 0.0, 0.0, 0.4235], ["C", 0.1667, 0.3333, 0.4235], ["C", 0.3333, 0.6667, 0.4235], ["C", 0.3333, 0.1667, 0.4235], ["C", 0.5, 0.5, 0.4235], ["C", 0.6667, 0.8333, 0.4235], ["C", 0.5, 1.0, 0.4235], ["C", 0.6667, 0.3333, 0.4235], ["C", 0.8333, 0.6667, 0.4235], ["C", 0.8333, 0.1667, 0.4235], ["Si", 1.0, 0.5, 0.3817], ["Si", 0.1667, 0.8333, 0.3817], ["Si", 0.0, 0.0, 0.3817], ["Si", 0.1667, 0.3333, 0.3817], ["Si", 0.3333, 0.6667, 0.3817], ["Si", 0.3333, 0.1667, 0.3817], ["Si", 0.5, 0.5, 0.3817], ["Si", 0.6667, 0.8333, 0.3817], ["Si", 0.5, 1.0, 0.3817], ["Si", 0.6667, 0.3333, 0.3817], ["Si", 0.8333, 0.6667, 0.3817], ["Si", 0.8333, 0.1667, 0.3817], ["C", 0.1667, 0.6667, 0.3679], ["C", 0.3333, 0.0, 0.3679], ["C", 0.1667, 0.1667, 0.3679], ["C", 0.3333, 0.5, 0.3679], ["C", 0.5, 0.8333, 0.3679], ["C", 0.5, 0.3333, 0.3679], ["C", 0.6667, 0.6667, 0.3679], ["C", 0.8333, 0.0, 0.3679], ["C", 0.6667, 0.1667, 0.3679], ["C", 0.8333, 0.5, 0.3679], ["C", 0.0, 0.8333, 0.3679], ["C", 0.0, 0.3333, 0.3679], ["H", 0.1667, 0.6667, 0.3443], ["H", 0.3333, 0.0, 0.3443], ["H", 0.1667, 0.1667, 0.3443], ["H", 0.3333, 0.5, 0.3443], ["H", 0.5, 0.8333, 0.3443], ["H", 0.5, 0.3333, 0.3443], ["H", 0.6667, 0.6667, 0.3443], ["H", 0.8333, 0.0, 0.3443], ["H", 0.6667, 0.1667, 0.3443], ["H", 0.8333, 0.5, 0.3443], ["H", 0.0, 0.8333, 0.3443], ["H", 0.0, 0.3333, 0.3443], ["Si", 0.0004, 0.502, 0.9984], ["Si", 0.1703, 0.8359, 0.9988], ["Si", 0.0019, 0.9993, 0.0092], ["Si", 0.1587, 0.328, 0.0002], ["Si", 0.3323, 0.666, 0.9987], ["Si", 0.3317, 0.1679, 0.0007], ["Si", 0.4982, 0.4975, 0.0002], ["Si", 0.6631, 0.8294, 0.9994], ["Si", 0.4984, 0.0015, 0.9986], ["Si", 0.6648, 0.3344, 0.9991], ["Si", 0.8327, 0.6666, 0.9994], ["Si", 0.8333, 0.1661, 0.9985], ["C", 0.1673, 0.6673, 0.0129], ["C", 0.3338, 0.0013, 0.0138], ["C", 0.1657, 0.1672, 0.0156], ["C", 0.33, 0.4977, 0.0131], ["C", 0.4992, 0.8337, 0.0128], ["C", 0.4997, 0.3333, 0.0142], ["C", 0.6657, 0.6662, 0.0135], ["C", 0.8319, 0.9981, 0.0131], ["C", 0.6669, 0.1666, 0.0126], ["C", 0.8332, 0.5008, 0.0132], ["C", 0.0008, 0.8317, 0.0141], ["C", 0.9961, 0.3328, 0.0135], ["Si", 0.1672, 0.6666, 0.0547], ["Si", 0.3341, 0.0, 0.0551], ["Si", 0.1673, 0.1675, 0.0569], ["Si", 0.3323, 0.4999, 0.0549], ["Si", 0.4991, 0.8328, 0.0548], ["Si", 0.5006, 0.3333, 0.0554], ["Si", 0.6659, 0.6659, 0.0551], ["Si", 0.8325, 0.9998, 0.0562], ["Si", 0.6668, 0.1673, 0.0546], ["Si", 0.8329, 0.4996, 0.0548], ["Si", 0.0004, 0.8322, 0.0563], ["Si", 0.9988, 0.334, 0.055], ["C", 0.1667, 0.5, 0.0692], ["C", 0.3333, 0.8333, 0.0692], ["C", 0.1667, 1.0, 0.0692], ["C", 0.3333, 0.3333, 0.0692], ["C", 0.5, 0.6667, 0.0692], ["C", 0.5, 0.1667, 0.0692], ["C", 0.6667, 0.5, 0.0692], ["C", 0.8333, 0.8333, 0.0692], ["C", 0.6667, 1.0, 0.0692], ["C", 0.8333, 0.3333, 0.0692], ["C", 0.0, 0.6667, 0.0692], ["C", 0.0, 0.1667, 0.0692], ["Si", 0.1667, 0.5, 0.1109], ["Si", 0.3333, 0.8333, 0.1109], ["Si", 0.1667, 1.0, 0.1109], ["Si", 0.3333, 0.3333, 0.1109], ["Si", 0.5, 0.6667, 0.1109], ["Si", 0.5, 0.1667, 0.1109], ["Si", 0.6667, 0.5, 0.1109], ["Si", 0.8333, 0.8333, 0.1109], ["Si", 0.6667, 1.0, 0.1109], ["Si", 0.8333, 0.3333, 0.1109], ["Si", 0.0, 0.6667, 0.1109], ["Si", 0.0, 0.1667, 0.1109], ["C", 0.1667, 0.6667, 0.1248], ["C", 0.3333, 0.0, 0.1248], ["C", 0.1667, 0.1667, 0.1248], ["C", 0.3333, 0.5, 0.1248], ["C", 0.5, 0.8333, 0.1248], ["C", 0.5, 0.3333, 0.1248], ["C", 0.6667, 0.6667, 0.1248], ["C", 0.8333, 0.0, 0.1248], ["C", 0.6667, 0.1667, 0.1248], ["C", 0.8333, 0.5, 0.1248], ["C", 0.0, 0.8333, 0.1248], ["C", 0.0, 0.3333, 0.1248], ["Si", 0.1667, 0.6667, 0.1664], ["Si", 0.3333, 0.0, 0.1664], ["Si", 0.1667, 0.1667, 0.1664], ["Si", 0.3333, 0.5, 0.1664], ["Si", 0.5, 0.8333, 0.1664], ["Si", 0.5, 0.3333, 0.1664], ["Si", 0.6667, 0.6667, 0.1664], ["Si", 0.8333, 0.0, 0.1664], ["Si", 0.6667, 0.1667, 0.1664], ["Si", 0.8333, 0.5, 0.1664], ["Si", 0.0, 0.8333, 0.1664], ["Si", 0.0, 0.3333, 0.1664], ["C", 1.0, 0.5, 0.1801], ["C", 0.1667, 0.8333, 0.1801], ["C", 0.0, 0.0, 0.1801], ["C", 0.1667, 0.3333, 0.1801], ["C", 0.3333, 0.6667, 0.1801], ["C", 0.3333, 0.1667, 0.1801], ["C", 0.5, 0.5, 0.1801], ["C", 0.6667, 0.8333, 0.1801], ["C", 0.5, 1.0, 0.1801], ["C", 0.6667, 0.3333, 0.1801], ["C", 0.8333, 0.6667, 0.1801], ["C", 0.8333, 0.1667, 0.1801], ["Si", 1.0, 0.5, 0.2218], ["Si", 0.1667, 0.8333, 0.2218], ["Si", 0.0, 0.0, 0.2218], ["Si", 0.1667, 0.3333, 0.2218], ["Si", 0.3333, 0.6667, 0.2218], ["Si", 0.3333, 0.1667, 0.2218], ["Si", 0.5, 0.5, 0.2218], ["Si", 0.6667, 0.8333, 0.2218], ["Si", 0.5, 1.0, 0.2218], ["Si", 0.6667, 0.3333, 0.2218], ["Si", 0.8333, 0.6667, 0.2218], ["Si", 0.8333, 0.1667, 0.2218], ["C", 0.1667, 0.6667, 0.2357], ["C", 0.3333, 0.0, 0.2357], ["C", 0.1667, 0.1667, 0.2357], ["C", 0.3333, 0.5, 0.2357], ["C", 0.5, 0.8333, 0.2357], ["C", 0.5, 0.3333, 0.2357], ["C", 0.6667, 0.6667, 0.2357], ["C", 0.8333, 0.0, 0.2357], ["C", 0.6667, 0.1667, 0.2357], ["C", 0.8333, 0.5, 0.2357], ["C", 0.0, 0.8333, 0.2357], ["C", 0.0, 0.3333, 0.2357], ["H", 0.1667, 0.6667, 0.2593], ["H", 0.3333, 0.0, 0.2593], ["H", 0.1667, 0.1667, 0.2593], ["H", 0.3333, 0.5, 0.2593], ["H", 0.5, 0.8333, 0.2593], ["H", 0.5, 0.3333, 0.2593], ["H", 0.6667, 0.6667, 0.2593], ["H", 0.8333, 0.0, 0.2593], ["H", 0.6667, 0.1667, 0.2593], ["H", 0.8333, 0.5, 0.2593], ["H", 0.0, 0.8333, 0.2593], ["H", 0.0, 0.3333, 0.2593], ["O", 0.7601, 0.3206, 0.7521], ["Y", 0.72, 0.7956, 0.7333], ["Y", 0.8294, 0.3321, 0.9363], ["O", 0.6629, 0.3371, 0.9629], ["Y", 0.361, 0.4768, 0.866], ["O", 0.8378, 0.165, 0.6373], ["O", 0.4709, 0.9877, 0.9003], ["O", 0.4027, 0.1051, 0.7616], ["O", 0.7844, 0.7913, 0.7855], ["Y", 0.0273, 0.7396, 0.9261], ["O", 0.8889, 0.5169, 0.844], ["O", 0.9989, 0.5013, 0.9624], ["O", 0.5088, 0.5096, 0.6415], ["O", 0.8466, 0.7873, 0.9111], ["Y", 0.2724, 0.9112, 0.8714], ["Y", 0.501, 0.8435, 0.9314], ["O", 0.6976, 0.5604, 0.8539], ["Y", 0.727, 0.5002, 0.672], ["O", 0.191, 0.975, 0.9081], ["O", 0.3058, 0.5077, 0.6923], ["O", 0.1747, 0.3356, 0.6398], ["Y", 0.0922, 0.0788, 0.7396], ["O", 0.5651, 0.5487, 0.7497], ["Y", 0.1607, 0.317, 0.7998], ["Y", 0.9447, 0.2973, 0.7403], ["O", 0.9874, 0.4937, 0.6387], ["O", 0.6694, 0.8387, 0.963], ["O", 0.2515, 0.7646, 0.7776], ["O", 0.559, 0.9459, 0.7837], ["B", 0.845, 0.6165, 0.8482], ["O", 0.6883, 0.2112, 0.8308], ["Y", 0.661, 0.0506, 0.8661], ["O", 0.1885, 0.8278, 0.7099], ["O", 0.8398, 0.5134, 0.9096], ["O", 0.5331, 0.347, 0.6975], ["Y", 0.6637, 0.5479, 0.93], ["B", 0.1166, 0.6448, 0.7708], ["O", 0.8721, 0.05, 0.7456], ["O", 0.4341, 0.1872, 0.852], ["O", 0.1866, 0.4184, 0.8975], ["O", 0.9381, 0.2675, 0.7932], ["Y", 0.3478, 0.5363, 0.7403], ["Y", 0.3054, 0.4679, 0.9386], ["O", 0.2229, 0.0166, 0.8297], ["Y", 0.6803, 0.1283, 0.6709], ["O", 0.2706, 0.2679, 0.8377], ["Y", 0.3129, 0.9959, 0.67], ["Y", 0.8589, 0.9656, 0.936], ["O", 0.706, 0.9391, 0.9041], ["O", 0.2037, 0.5141, 0.8386], ["O", 0.9559, 0.6364, 0.6947], ["Y", 0.6628, 0.3473, 0.8704], ["Y", 0.5048, 0.7048, 0.6717], ["O", 0.3235, 0.6672, 0.6416], ["Y", 0.3821, 0.7235, 0.8136], ["B", 0.3037, 0.1594, 0.8402], ["O", 0.1435, 0.3077, 0.965], ["Y", 0.4815, 0.0929, 0.807], ["O", 0.1503, 0.6961, 0.8905], ["Y", 0.8257, 0.395, 0.7983], ["Y", 0.0026, 0.1838, 0.6687], ["O", 0.4942, 0.039, 0.7007], ["Y", 0.7229, 0.7797, 0.8699], ["Y", 0.5615, 0.3242, 0.7448], ["O", 0.5231, 0.3311, 0.9074], ["O", 0.8287, 0.6664, 0.6384], ["O", 0.4938, 0.0013, 0.9624], ["O", 0.9277, 0.763, 0.846], ["O", 0.4966, 0.0005, 0.641], ["O", 0.1675, 0.8418, 0.9636], ["O", 0.811, 0.2653, 0.8884], ["O", 0.8343, 0.1515, 0.9624], ["O", 0.8418, 0.6813, 0.9638], ["Y", 0.0147, 0.8561, 0.8026], ["O", 0.164, 0.828, 0.6414], ["O", 0.3359, 0.1685, 0.6402], ["Y", 0.8658, 0.846, 0.6673], ["O", 0.777, 0.9658, 0.842], ["O", 0.5029, 0.6151, 0.9053], ["O", 0.341, 0.6654, 0.9621], ["O", 0.1132, 0.5372, 0.7535], ["Y", 0.8004, 0.0186, 0.7939], ["Y", 0.3974, 0.1142, 0.9306], ["O", 0.4988, 0.4995, 0.9644], ["O", 0.1669, 0.1416, 0.6938], ["O", 0.9527, 0.3347, 0.6932], ["O", 0.608, 0.3782, 0.7951], ["O", 0.5231, 0.664, 0.8394], ["O", 0.0045, 0.0145, 0.638], ["O", 0.3672, 0.5314, 0.7894], ["O", 0.4979, 0.7663, 0.7242], ["O", 0.9958, 0.6388, 0.7839], ["O", 0.0563, 0.0668, 0.7897], ["B", 0.0375, 0.7653, 0.7093], ["O", 0.6811, 0.6742, 0.6917], ["Y", 0.0448, 0.4802, 0.874], ["Y", 0.3513, 0.3379, 0.6716], ["Y", 0.5923, 0.5737, 0.798], ["O", 0.9704, 0.8415, 0.7202], ["O", 0.7946, 0.9925, 0.6874], ["O", 0.4374, 0.9149, 0.8403], ["O", 0.3169, 0.1762, 0.9661], ["Y", 0.4166, 0.9175, 0.741], ["Y", 0.1203, 0.5652, 0.674], ["O", 0.6731, 0.8277, 0.6389], ["O", 0.1707, 0.3068, 0.7502], ["O", 0.6722, 0.3201, 0.6414]]}, "definitions": "The barrier for holes is the channel's valence edge less the insulator's, and that for electrons is the insulator's conduction edge less the channel's. By our own rule, the glass's valence edge passes over one filled level for every 20 anions, which in oxides usually puts it 0.2 to 0.7 eV under the highest, and with nitrogen can put it further. Its conduction edge passes over up to as many empty levels that are spread over fewer than ten atoms.", "run_times": ["r²SCAN and HSE06 on the channel's crystal (8 atoms): 8 s on 16 vCPUs (Intel Xeon).", "melt, quench and vibrations of the glass with PET-MAD, 6 runs (100 atoms): 1,810 to 1,949 s each on 4 vCPUs (AMD EPYC).", "r²SCAN relaxation of the glass in the DFT code, 6 runs (100 atoms): 137 to 576 s each on 16 vCPUs (Intel Xeon).", "levels of the glass in the DFT code, once with HSE06 and twice with dielectric-dependent PBE0, 6 runs (100 atoms): 255 to 721 s each on 16 vCPUs (Intel Xeon).", "melt and quench of the insulator on the channel with PET-MAD, 10 runs (275 atoms): 1,012 to 1,411 s each on 16 vCPUs (AMD EPYC, Intel Xeon).", "r²SCAN relaxation of the stack in the DFT code, 10 runs (371 atoms): 254 to 728 s each on 16 vCPUs (Intel Xeon)."]}